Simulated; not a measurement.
{"formula": "CrPdPt6", "space_group": "P4/mmm", "property": "plasma frequency and Fermi velocity", "method": {"name": "r²SCAN", "program": "The DFT code and BoltzTraP2 26.3.1", "known_error": "In our tests on 28 metals, its plasma frequencies missed the measured ones by 13% in the median and were mostly too high, most of all in the magnets Fe and FeSn, at 1.7 and 2.6 times the measured."}, "notes": ["BoltzTraP2 interpolated the bands from 10736 irreducible k-points. The sums over the Fermi surface are at 300 K, without spin–orbit coupling. The plasma frequency is Drude's, unscreened. All electrons are taken to have one mean free path λ, which isn't calculated. Correlations that make electrons heavier are left out.", "These are the figures of the magnetic order that is given, and can change much with that order.", "The remaining notes are on the crystal's structure and ground state.", "r²SCAN can give a metal moments that are too large, or that the real one lacks, and can choose the wrong order."], "values": {"plasma_frequency_eV": 5.2, "rms_fermi_velocity_1e5_m_per_s": 3.55, "resistivity_times_mean_free_path_1e-16_ohm_m2": 7.27, "lowest_plasma_frequency_eV": 4.45, "highest_plasma_frequency_eV": 5.54, "resistivity_times_mean_free_path_along_best_axis_1e-16_ohm_m2": 6.6, "resistivity_times_mean_free_path_along_worst_axis_1e-16_ohm_m2": 9.12}, "structure": {"cell": {"a": 3.91, "c": 7.836}, "sites": [["Cr", "1a", 0, 0, 0], ["Pd", "1b", 0, 0, 0.5], ["Pt", "1c", 0.5, 0.5, 0], ["Pt", "1d", 0.5, 0.5, 0.5], ["Pt", "4i", 0, 0.5, 0.243]], "relaxed_in": "r²SCAN", "starting_structure": "a calculated one from the Open Quantum Materials Database"}, "ground_state": {"method": "r²SCAN", "program": "dft", "energy_above_hull_meV_per_atom": 0, "magnetic_order": "antiferromagnetic"}, "notes_on_the_results": {"notes": ["The plasma frequency is 5.54 eV in the ab plane and 4.45 along c, with a root mean square of 5.20. On their own k-mesh, these sums have 1.23 states per eV and atom at the Fermi level.", "The resistivity times λ is 6.60 × 10⁻¹⁶ Ω m² in the ab plane and 9.12 along c, with a harmonic mean of 7.27."]}, "run_times": {"this_property": ["r²SCAN single point with band energies, 70 runs (16 atoms, 392 k-points, spin-polarised): from 24 s (bands at 38 k-points) to 2.1 min (bands at 160 k-points) on 16 vCPUs, summing to 72 min.", "BoltzTraP2, band interpolation and Boltzmann transport, 5 runs (16 atoms): from 7 s (32 bands, 38 irreducible k-points) to 34 s (34 bands, 1,391 irreducible k-points) on 4 vCPUs (AMD EPYC), summing to 77 s.", "BoltzTraP2, band interpolation and Boltzmann transport, 2 runs (16 atoms, 34 bands): 95 s (3,919 irreducible k-points) and 9.3 min (10,736 irreducible k-points) on 32 vCPUs (AMD EPYC).", "Together these used 25 vCPU-hours."]}}